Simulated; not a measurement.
{"formula": "Lu0.75Y0.25VO3", "space_group": "Pnma", "property": "random alloy", "of": {"alloy": "Lu1-xYxVO3", "x": 0.25}, "method": {"name": "r²SCAN+U (U = 1 eV on V) on a special quasirandom cell of 80 atoms, at 0 K and without the entropy of mixing; the gap is HSE06's without spin–orbit coupling, from that cell's highest filled level to its lowest empty one", "program": "The DFT code, and icet 4.0 for the arrangement", "known_error": "In our tests on seven magnetic oxides of Ti or V, HSE06's gap was 0.9 to 2.2 eV wider than the measured one."}, "notes": ["The gap is that of one small arrangement, whose outermost levels may lie on a few atoms, so it can differ in a larger cell.", "In our tests two codes' mixing energies differed by up to 1.3 meV per atom, which here would be 0.03 eV in the interaction parameter.", "r²SCAN+U can choose the wrong magnetic order for an end member, or give one to a crystal that really has none.", "The cell holds only 4 Y atoms, so it is a rough stand-in for a random alloy."], "values": {"band_gap_eV": 2.45, "mixing_energy_meV_per_atom": 1.1, "interaction_parameter_eV_per_shared_site": 0.029, "formation_energy_eV_per_atom": -3.261, "net_spin_moment_μB_per_atom": 0.4, "mean_sizes_of_spin_moments_in_atomic_spheres_μB": {"V": 1.52}, "density_g_per_cm3": 7.6, "volume_Å3_per_atom": 11.03, "volume_above_vegards_law_percent": 0.0}, "structure": {"cell": {"a": 5.647, "b": 7.493, "c": 5.215}, "sites": [[{"Lu": 0.75, "Y": 0.25}, "4c", 0.073, 0.25, 0.4789], ["V", "4a", 0, 0, 0], ["O", "4c", 0.4511, 0.25, 0.6225], ["O", "8d", 0.1871, 0.5606, 0.6922]], "relaxed_in": "r²SCAN+U", "starting_structure": "one between the relaxed LuVO3 and YVO3, both begun in the structure of LuVO3, which is a calculated one from the Materials Project"}, "ground_state": {"method": "r²SCAN+U", "program": "dft", "energy_above_hull_meV_per_atom": 1}, "notes_on_the_results": {"notes": ["The cell's spins were started in the ferromagnetic order that was found for LuVO3, but any on Y as they lie in YVO3, with its ions' orbitals filled as in the end members. No other start was tried, so a lower state may exist, and a real alloy's spins may be disordered. The mixing energy is taken from each end member's own lowest state, which for YVO3 is ferromagnetic.", "The structure is the supercell's average, in LuVO3's symmetry, and the atoms lie up to 0.05 Å from its sites. A learned potential took the relaxation's first steps, and DFT finished it.", "The formation energy is relative to hcp Lu (ferromagnetic in r²SCAN, unlike the real metal; the moments lower that metal by about 25 meV per Lu atom), hcp Y (ferromagnetic in r²SCAN, unlike the real metal; the moments lower that metal by about 40 meV per Y atom), V's fitted energy and O₂'s fitted energy."]}, "run_times": {"this_property": ["r²SCAN+U single point, 14 runs (20 atoms): from 8 s (24 k-points, spin-polarised, light settings) to 52 s (180 k-points, spin-polarised) on 4 vCPUs, summing to 6.1 min.", "r²SCAN+U single point, 17 runs (spin-polarised): from 15 s (20 atoms, 54 k-points, light settings) to 63 s (40 atoms, 96 k-points) on 16 vCPUs (AMD EPYC), summing to 8.3 min.", "r²SCAN+U search for the lowest filling of the orbitals, 4 runs (20 atoms, 18 k-points, spin-polarised, light settings): 44 s to 20 min each on 4 vCPUs, summing to 37 min.", "r²SCAN+U relaxation (20 atoms, 90 k-points, spin-polarised, 9 steps): 2.0 min on 4 vCPUs (AMD EPYC 9R45).", "r²SCAN+U relaxation, 2 runs (spin-polarised, 4 steps): 45 s (20 atoms, 192 k-points) and 65 s (40 atoms, 3×3×3 k-mesh) on 16 vCPUs (AMD EPYC).", "r²SCAN+U single point with band energies, 3 runs (20 atoms, 192 k-points, spin-polarised): from 30 s (bands at 7 k-points) to 2.5 min (bands at 74 k-points) on 4 vCPUs, summing to 4.3 min.", "The learned potential PET-OMat, first guess at the structure, which DFT may not use (20 atoms): 9 s on 4 vCPUs (Intel Xeon).", "r²SCAN+U single point, 10 runs (20 atoms): from 9 s (90 k-points, light settings) to 67 s (90 k-points, spin-polarised, light settings) on 4 vCPUs (AMD EPYC), summing to 6.9 min.", "r²SCAN+U single point, 24 runs (spin-polarised): from 17 s (20 atoms, 90 k-points, light settings) to 8.0 min (80 atoms, 48 k-points) on 16 vCPUs, summing to 31 min.", "r²SCAN+U relaxation, 4 runs (spin-polarised): from 31 s (20 atoms, 36 k-points, 8 steps) to 8.2 min (80 atoms, 3×3×3 k-mesh, 6 steps) on 16 vCPUs (AMD EPYC), summing to 11 min.", "r²SCAN+U single point with band energies, 5 runs (spin-polarised): from 15 s (20 atoms, 200 k-points, bands at 24 k-points) to 10 min (80 atoms, 48 k-points, bands at 46 k-points) on 16 vCPUs (AMD EPYC), summing to 30 min.", "The learned potential PET-OMat, relaxations of the shaken end members, with the choice of their supercell (80 atoms): 58 s on 4 vCPUs (AMD EPYC).", "icet and the learned potential PET-OMat, search for a special quasirandom structure, and its relaxation to start DFT from (80 atoms): 92 s on 4 vCPUs (AMD EPYC).", "HSE06 single point with band energies (80 atoms, 8 k-points, bands at 3 k-points, spin-polarised): 8.8 min on 32 vCPUs (AMD EPYC).", "Together these used 30 vCPU-hours.", "Its runs, timed or not, include those on its pure end members."]}}